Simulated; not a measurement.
{"formula": "Pd4Au3", "space_group": "C2/m", "property": "optical response and colour of a metal", "method": {"name": "r²SCAN", "program": "dft", "known_error": "In our tests on 21 metals, its reflectance near 633 nm missed the measured one by 4 percentage points in the median, but by 19 to 28 in copper, TiN and AuAl₂, and in an earlier test by 38 in VN."}, "notes": ["The spectrum is that of independent particles, without local fields or spin–orbit coupling. The free electrons' damping isn't calculated, but taken as 0.1 eV. The transitions between bands are smeared by 0.1 eV, and their lifetimes, which would smooth peaks and dips, are left out.", "A reflectance is a flat surface's at normal incidence, and the colour is that of its mirror reflection in daylight. They and ε are means over polarisations. The film is free-standing and has that mean ε, and the sunlight is AM1.5G. The sphere is far smaller than the wavelength, and a value for a range is a mean over photon energy.", "r²SCAN puts the filled d bands of Au too high, so any transitions from them begin too low, in a true metal by some tenths of an eV.", "The lowest plasmon is taken as the first energy at which ε₁ rises through zero with an ε₂ under 2, or under 5 if that zero is sharp."], "values": {"unscreened_plasma_energy_of_free_electrons_eV": 5.18, "least_unscreened_plasma_energy_over_polarisations_eV": 4.51, "polarisation_of_plasmon_and_onset": "in the direction in which the crystal conducts best", "lowest_plasmon_eV": null, "interband_onset_eV": null, "reflectance_percent": {"450 nm": 55, "550 nm": 60, "633 nm": 63, "650 nm": 64}, "permittivity_at_633_nm": {"ε1": -8.7, "ε2": 19}, "interband_ε2": {"0.5 eV": 72, "0.75 eV": 48, "1 eV": 36, "1.25 eV": 30, "1.5 eV": 25, "2 eV": 18, "3 eV": 11, "5 eV": 5.3}, "plasmonic_quality_−ε1/ε2_at_633_nm": 0.47, "colour_CIELAB": {"L*": 82, "a*": 1, "b*": 5, "C*": 5}, "sunlight_absorbed_by_an_opaque_piece_percent": 34, "daylight_through_a_10_nm_film_percent": 26, "width_of_hyperbolic_range_eV": 0.0, "absorption_of_a_small_sphere_in_water_um2_per_um3": {"400 to 700 nm": 19, "700 to 1350 nm": 4.6}, "mean_interband_ε2_from_800_to_2500_nm": 40}, "structure": {"cell": {"a": 14.049, "b": 2.757, "c": 6.745, "beta": 118.6}, "sites": [["Pd", "4i", 0.1445, 0, 0.828], ["Pd", "4i", 0.4369, 0, 0.5964], ["Au", "2a", 0, 0, 0], ["Au", "4i", 0.2173, 0, 0.2902]], "relaxed_in": "r²SCAN", "starting_structure": "a calculated one from the Alexandria database"}, "ground_state": {"method": "r²SCAN", "program": "dft", "energy_above_hull_meV_per_atom": 99, "magnetic_order": "none"}, "notes_on_the_results": {"notes": ["The free electrons' plasma energy is 5.18 eV (5.9 along b, 5.0 at 26° from c and 4.5 at 54° from a). The plasmon is given for light polarised in the direction in which the crystal conducts best. That polarisation's ε₁ first rises through zero at 7.64 eV, but with an ε₂ of 2.5 that is too damped to count as a plasmon. With such a loss a zero counts only if its width is under a fifth of its energy, and this one's width is 3.79 eV. That polarisation has no plasmon up to 24 eV.", "For light polarised in the direction in which the crystal conducts best, the ε₂ of the transitions between bands is already over 1 at 0.3 eV, the lowest energy that is looked at, so no onset is given.", "At 633 nm, depending on the polarisation, the reflectance runs from 61 to 64%, a contrast of 3 points.", "The absorption of a small sphere of it in water has no strong, clear peak between 0.5 and 5 eV, but rises to 86 μm² per μm³ by 5 eV. The sphere's plasmon needs ε₁ near −3.5 and a small ε₂.", "From 6.99 eV to 7.64 eV, ε₁ is negative for one polarisation and positive for another. But to count as hyperbolic it has to be larger in size than ε₂ in both, and no such range is 0.05 eV wide. Within that stretch it comes nearest at 7.33 eV, where ε is −0.39 + 2.7i along b and 0.38 + 2.7i at 19° from a.", "The remaining notes are on the crystal's structure and ground state.", "Another structure of this formula, one from Alexandria in space group Immm, lies 87 meV per atom below the crystal."]}, "run_times": {"this_property": ["r²SCAN single point with independent-particle optics (7 atoms, 512 k-points, 256-point k-mesh for the optics, 122 bands, k·p interpolation between the k-points): 4.6 min on 4 vCPUs (Intel Xeon)."]}}